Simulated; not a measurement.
{"formula": "ScCuGe", "space_group": "P6_3/mmc", "property": "relaxed structure and formation energy", "method": {"name": "r²SCAN", "program": "dft", "known_error": "On alloys and other crystals with few anions or none in our tests, it missed measured formation enthalpies by 0.05 eV per atom and volumes by 1.5% on average. Its competing phases and elements may have used any of our builds. Put on one zero, their energies agreed within 0.13 meV per atom in nine of ten, but about one magnetic run in fifty ended in another state."}, "notes": ["A learned potential took the relaxation's first steps, and DFT finished it. No distortion of lower symmetry was looked for, except any that an order of spins or orbitals brings, so the crystal may be unstable against one.", "The hull is built from a list of measured and predicted phases of these elements, in the same method. Most of those were relaxed by a learned potential and then loosely by DFT, which in a few left the potential's cell as it was.", "In our tests the cohesive energies of 22 transition metals missed by 0.4 eV per atom on average, and a compound carries its elements' errors in proportion.", "The states at the Fermi level are averaged over about 0.1 eV.", "The formation energy is relative to hcp Sc (ferromagnetic in r²SCAN, unlike the real metal; the moments lower that metal by about 40 meV per Sc atom), fcc Cu and diamond Ge."], "caution": "Some of these results are doubtful; see the notes after them.", "values": {"formation_energy_eV_per_atom": -0.652, "energy_above_hull_meV_per_atom": 56, "cohesive_energy_eV_per_atom": 4.59, "band_gap_eV": 0.0, "states_at_fermi_level_per_eV_per_atom": 0.35, "unenhanced_sommerfeld_coefficient_mJ_per_K2_per_mol_of_atoms": 0.82, "density_g_per_cm3": 6.08, "volume_Å3_per_atom": 16.49, "magnetic_order": "none", "dimensions_of_bonding": 3, "is_polar": false, "nearest_neighbours_Å": {"Cu–Ge": 2.37, "Sc–Cu": 2.91}, "neighbours": {"Sc": "6 Cu at 2.91 Å, 6 Ge at 2.91 Å and 2 Sc at 3.38 Å", "Cu": "3 Ge at 2.37 Å and 6 Sc at 2.91 Å", "Ge": "3 Cu at 2.37 Å and 6 Sc at 2.91 Å"}, "lowest_mixture_of_other_formulas": [{"formula": "Sc3Cu4Ge4", "space_group": "Immm", "share_of_atoms": 0.55, "formation_energy_eV_per_atom": -0.614, "structure_is_from": "the Materials Project"}, {"formula": "Sc3Cu4Ge2", "space_group": "P-62m", "share_of_atoms": 0.3, "formation_energy_eV_per_atom": -0.56, "structure_is_from": "Alexandria"}, {"formula": "Sc5Ge4", "space_group": "Pnma", "share_of_atoms": 0.15, "formation_energy_eV_per_atom": -0.927, "structure_is_from": "the Materials Project"}], "energy_above_that_mixture_meV_per_atom": -7}, "structure": {"cell": {"a": 4.111, "c": 6.762}, "sites": [["Sc", "2a", 0, 0, 0], ["Cu", "2c", "1/3", "2/3", 0.25], ["Ge", "2d", "1/3", "2/3", 0.75]], "relaxed_in": "r²SCAN", "before_relaxation": {"source": "a calculated one from the Open Quantum Materials Database", "space_group": "P6_3/mmc", "cell": {"a": 4.163, "c": 6.693}, "sites": [["Sc", "2a", 0, 0, 0], ["Cu", "2c", "1/3", "2/3", 0.25], ["Ge", "2d", "1/3", "2/3", 0.75]]}}, "notes_on_the_results": {"notes": ["The crystal lies 56 meV per atom above another structure of this formula, one built by analogy with a form of ScAuGe, in space group P6_3mc. That structure has a formation energy of −0.708 eV per atom and 16.3 Å³ per atom, and is listed with 6 atoms in its primitive cell. On its own mesh of k-points, that structure's gap is zero in r²SCAN.", "Another structure of this formula, one from the Materials Project in space group P-62m, lies 54 meV per atom below the crystal.", "No lower state came from starting with parallel spins."]}, "run_times": {"relaxation_and_ground_state": ["The learned potential PET-MAD, first guess at the structure, which DFT may not use (6 atoms): 17 s on 4 vCPUs (Intel Xeon).", "r²SCAN single point, 5 runs (6 atoms): from 5 s (486 k-points, light settings) to 10 s (486 k-points, spin-polarised, light settings) on 4 vCPUs (Intel Xeon), summing to 39 s.", "r²SCAN relaxation (6 atoms, 486 k-points, 5 steps): 11 s on 4 vCPUs (Intel Xeon).", "r²SCAN relaxation (6 atoms, 1,152 k-points, 5 steps): 9 s on 16 vCPUs (Intel Xeon).", "r²SCAN single point with band energies (6 atoms, 600 k-points, bands at 188 k-points): 19 s on 4 vCPUs (Intel Xeon).", "Together these used 8.1 vCPU-minutes."]}}